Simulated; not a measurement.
{"formula": "Sr2MnSi2O7", "space_group": "P-42_1m", "property": "magnetic ground state among collinear orders", "method": {"name": "r²SCAN+U (U = 1.7 eV on Mn)", "program": "dft", "known_error": "On oxides and halides with a U in our tests, it told rightly whether a magnet has a net moment or is an antiferromagnet in 158 of 184, missed measured ordered moments by 0.3 μB on average, and gave an order to 10 of 11 that really have none."}, "notes": ["The moments are spins alone, and a site's is that within a sphere whose radius is about 0.4 of its atom's shortest bond.", "A label such as O3 counts that element's sites, in the structure's order.", "In our tests on oxides of divalent Mn or Ni, the gap in r²SCAN with a U was mostly too narrow, by up to 1.8 eV."], "caution": "Some of these results are doubtful; see the notes after them.", "structure": {"cell": {"a": 8.143, "c": 5.157}, "sites": [["Sr", "4e", 0.1665, 0.6665, 0.4939], ["Mn", "2a", 0, 0, 0], ["Si", "4e", 0.3632, 0.8632, 0.0616], ["O", "2c", 0, 0.5, 0.8335], ["O", "4e", 0.3601, 0.8601, 0.7511], ["O", "8f", 0.0784, 0.196, 0.7914]], "relaxed_in": "r²SCAN+U (U = 1.7 eV on Mn)", "starting_structure": "a measured one from the Crystallography Open Database"}, "values": {"magnetic_order": "antiferromagnetic", "kind_of_order_is_decided_in_this_method": true, "net_moment_μB_per_formula_unit": 0.0, "site_moments_μB": {"Mn": [4.05, -4.05], "O3": [0.03, -0.03]}, "list_of_orders": [{"order": "spins opposed in all of the Mn–Mn pairs at 5.16 Å and all at 5.76 Å", "energy_meV_per_magnetic_atom": -1.8}, {"order": "the ground state's order (spins opposed in none of the Mn–Mn pairs at 5.16 Å and all at 5.76 Å)", "energy_meV_per_magnetic_atom": -1.7}, {"order": "spins opposed in none of the Mn–Mn pairs at 5.16 Å and half at 5.76 Å", "energy_meV_per_magnetic_atom": -0.9}, {"order": "spins opposed in all of the Mn–Mn pairs at 5.16 Å and half at 5.76 Å", "energy_meV_per_magnetic_atom": -0.9}, {"order": "parallel spins", "energy_meV_per_magnetic_atom": 0}]}, "measured": ["The measured magnetic order is antiferromagnetic, with k = (0, 0, 1/2), at 1.7 K, by neutron diffraction, on a powder (Nambu et al., arXiv:2410.04042, 2024).", "A real order can be non-collinear, or repeat over a longer distance than any of the few arrangements that are calculated."], "ground_state": {"method": "r²SCAN+U", "program": "dft", "energy_above_hull_meV_per_atom": 0}, "notes_on_the_results": {"notes": ["By their coarse meshes of k-points, the list's energies can be several meV off.", "Spins are parallel out to 5.16 Å, and opposed in all of the Mn–Mn pairs at 5.76 Å and in all at 7.73 Å. The spins form alternating (100) layers, 4.1 Å apart.", "This is the lowest state found from six collinear starts. The list's distances and energies, per Mn, are from rougher runs with fewer k-points, on the structure relaxed from parallel spins. With the full k-points, and relaxed only where that promised a gain, this state lies 1.7 meV per Mn below parallel spins. The list leaves out further states, from 0.0 up."]}}